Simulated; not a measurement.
{"formula": "Mg2Al3TiS8", "space_group": "R-3m", "property": "electric field gradients and quadrupole couplings", "method": {"name": "r²SCAN", "program": "dft", "known_error": "In our tests on 74 crystals, none a known magnet or with a U, 83 quadrupole couplings lay typically 10% from the measured ones, but small ones can be far off, and in four salts with nearly degenerate d orbitals Fe's Mössbauer splittings were mostly 1.6 to 3 times too large."}, "notes": ["The gradients are for atoms at rest. Vzz is the tensor's principal value of largest size. A coupling is the size of eQVzz/h, for the isotope's tabulated quadrupole moment Q (Stone, IAEA, INDC(NDS)-0833, 2021). A site's number counts its element's sites in the structure's order.", "The remaining notes are on the crystal's structure and ground state.", "r²SCAN can choose the wrong magnetic order, or give one to a crystal that really has none."], "caution": "Some of these results are doubtful; see the notes after them.", "structure": {"cell": {"a": 7.232, "c": 17.81}, "sites": [["Mg", "6c", 0, 0, 0.3745], ["Al", "9d", 0.5, 0, 0.5], ["Ti", "3a", 0, 0, 0], ["S", "6c", 0, 0, 0.2376], ["S", "18h", 0.1532, 0.8468, 0.0894]], "relaxed_in": "r²SCAN", "starting_structure": "a calculated one from the Materials Project"}, "values": {"sites": {"Mg": {"Vzz_1e21_V_per_m2": 0.189, "asymmetry": 0.2, "isotope": "25Mg", "quadrupole_coupling_size_MHz": 0.908, "highest_NQR_line_MHz": 0.27}, "Al": {"Vzz_1e21_V_per_m2": -0.44, "asymmetry": 0.84, "isotope": "27Al", "quadrupole_coupling_size_MHz": 1.56, "highest_NQR_line_MHz": 0.424}, "Ti": {"Vzz_1e21_V_per_m2": 7.94, "asymmetry": 0.6, "isotope": "49Ti", "quadrupole_coupling_size_MHz": 47.4, "highest_NQR_line_MHz": 9.77}, "S1": {"Vzz_1e21_V_per_m2": -1.71, "asymmetry": 0.24, "isotope": "33S", "quadrupole_coupling_size_MHz": 2.87, "highest_NQR_line_MHz": 1.45}, "S2": {"Vzz_1e21_V_per_m2": 2.51, "asymmetry": 0.91, "isotope": "33S", "quadrupole_coupling_size_MHz": 4.22, "highest_NQR_line_MHz": 2.38}}}, "ground_state": {"method": "r²SCAN", "program": "dft", "energy_above_hull_meV_per_atom": 48, "magnetic_order": "antiferromagnetic"}, "notes_on_the_results": {"notes": ["By Löwdin's projections, Al's p orbital along the axis of Vzz holds 0.56 electrons, and the two across it 0.56 each on average. These counts move charge from anions to cations, so they compare only between sites with like neighbours, and to about 0.03 electron. In our tests an imbalance of under 0.2 electron followed the gradient poorly.", "The gradients are those of the magnetic state, whose order, uneven filling of the orbitals or slight distortion can give a site a gradient or an asymmetry that the structure's symmetry forbids. Where it makes a site's atoms differ, the largest is given. Vzz runs from −0.44 to +0.33 at Al and from −2.39 to +2.51 at S2. An NQR line leaves out the hyperfine field of that order, which would split it.", "Where the asymmetry is near 1, Vzz's sign and axis say little.", "The remaining notes are on the crystal's structure and ground state.", "In its magnetic order, a distortion strains the crystal by up to 0.5% and shifts atoms by up to 0.03 Å, which is averaged out in the structure that is given.", "Without a U, the gap in r²SCAN of a compound with moments on an open d shell can be several times too narrow."]}, "run_times": {"this_property": ["r²SCAN single point with electric field gradients (28 atoms, 108 k-points, spin-polarised): 40 s on 16 vCPUs (AMD EPYC).", "r²SCAN single point (28 atoms, 108 k-points, spin-polarised): 59 s on 16 vCPUs (AMD EPYC).", "Together these used 26 vCPU-minutes."]}}